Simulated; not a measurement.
{"formula": "NaMnGeF5", "space_group": "C2/c", "property": "electric field gradients and quadrupole couplings", "method": {"name": "r²SCAN+U (U = 1.7 eV on Mn)", "program": "dft", "known_error": "In our tests on 74 crystals, none a known magnet or with a U, 83 quadrupole couplings lay typically 10% from the measured ones, but small ones can be far off, and in four salts with nearly degenerate d orbitals Fe's Mössbauer splittings were mostly 1.6 to 3 times too large."}, "notes": ["The gradients are for atoms at rest. Vzz is the tensor's principal value of largest size. A coupling is the size of eQVzz/h, for the isotope's tabulated quadrupole moment Q (Stone, IAEA, INDC(NDS)-0833, 2021). A site's number counts its element's sites in the structure's order.", "The gradients are those of the magnetic state, whose order, uneven filling of the orbitals or slight distortion can give a site a gradient or an asymmetry that the structure's symmetry forbids. Where it makes a site's atoms differ, the largest is given. An NQR line leaves out the hyperfine field of that order, which would split it.", "The remaining notes are on the crystal's structure and ground state.", "In our tests on five chlorides and bromides, the gap in r²SCAN with a U was up to 1.5 eV too narrow. We have tested no fluoride, whose gap may be several eV too narrow.", "r²SCAN+U can choose the wrong magnetic order, or give one to a crystal that really has none."], "values": {"sites": {"Na": {"Vzz_1e21_V_per_m2": 1.84, "asymmetry": 0.35, "Vzz_axis": "at 85° to its shortest bond (to F)", "isotope": "23Na", "quadrupole_coupling_size_MHz": 4.63, "highest_NQR_line_MHz": 2.36}, "Mn": {"Vzz_1e21_V_per_m2": -2.79, "asymmetry": 0.35, "isotope": "55Mn", "quadrupole_coupling_size_MHz": 22.3, "highest_NQR_line_MHz": 6.53}, "Ge": {"Vzz_1e21_V_per_m2": -11.8, "asymmetry": 0.14, "isotope": "73Ge", "quadrupole_coupling_size_MHz": 55.9, "highest_NQR_line_MHz": 9.31}, "F1": {"Vzz_1e21_V_per_m2": 7.18, "asymmetry": 0.17}, "F2": {"Vzz_1e21_V_per_m2": 9.83, "asymmetry": 0.23}, "F3": {"Vzz_1e21_V_per_m2": 3.04, "asymmetry": 0.58}}}, "structure": {"cell": {"a": 7.931, "b": 8.619, "c": 7.951, "beta": 115.96}, "sites": [["Na", "4e", 0, 0.0568, 0.25], ["Mn", "4c", 0.25, 0.25, 0], ["Ge", "4e", 0, 0.4567, 0.25], ["F", "4e", 0, 0.7917, 0.25], ["F", "8f", 0.0768, 0.2912, 0.1415], ["F", "8f", 0.2217, 0.0045, 0.0309]], "relaxed_in": "r²SCAN+U (U = 1.7 eV on Mn)", "starting_structure": "a calculated one from the Alexandria database"}, "ground_state": {"method": "r²SCAN+U", "program": "dft", "energy_above_hull_meV_per_atom": 172, "magnetic_order": "antiferromagnetic"}, "run_times": {"this_property": ["r²SCAN+U single point with electric field gradients (16 atoms, 144 k-points, spin-polarised): 60 s on 16 vCPUs (Intel Xeon)."]}}